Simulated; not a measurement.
{"formula": "Na3VSiO4(BO3)", "space_group": "P2_1/m", "property": "electric field gradients and quadrupole couplings", "method": {"name": "r²SCAN+U (U = 1 eV on V)", "program": "dft", "known_error": "In our tests on 74 crystals, none a known magnet or with a U, 83 quadrupole couplings lay typically 10% from the measured ones, but small ones can be far off, and in four salts with nearly degenerate d orbitals Fe's Mössbauer splittings were mostly 1.6 to 3 times too large."}, "notes": ["The gradients are for atoms at rest. Vzz is the tensor's principal value of largest size. A coupling is the size of eQVzz/h, for the isotope's tabulated quadrupole moment Q (Stone, IAEA, INDC(NDS)-0833, 2021). A site's number counts its element's sites in the structure's order.", "The gradients are those of the magnetic state, whose order, uneven filling of the orbitals or slight distortion can give a site a gradient or an asymmetry that the structure's symmetry forbids. Where it makes a site's atoms differ, the largest is given. An NQR line leaves out the hyperfine field of that order, which would split it.", "The remaining notes are on the crystal's structure and ground state.", "r²SCAN+U can choose the wrong magnetic order, or give one to a crystal that really has none.", "A U can give moments to a compound with one d electron that really has none, as it does the metal SrVO₃, and VO₂, whose ions really pair."], "caution": "Some of these results are doubtful; see the notes after them.", "values": {"sites": {"Na1": {"Vzz_1e21_V_per_m2": 1.65, "asymmetry": 0.88, "isotope": "23Na", "quadrupole_coupling_size_MHz": 4.16, "highest_NQR_line_MHz": 2.33}, "Na2": {"Vzz_1e21_V_per_m2": -1.44, "asymmetry": 0.72, "isotope": "23Na", "quadrupole_coupling_size_MHz": 3.62, "highest_NQR_line_MHz": 1.96}, "V": {"Vzz_1e21_V_per_m2": 6.37, "asymmetry": 0.08, "isotope": "51V", "quadrupole_coupling_size_MHz": 8.01, "highest_NQR_line_MHz": 1.72}, "Si": {"Vzz_1e21_V_per_m2": 1.55, "asymmetry": 0.6}, "B": {"Vzz_1e21_V_per_m2": 2.53, "asymmetry": 0.48, "Vzz_axis": "along b", "isotope": "11B", "quadrupole_coupling_size_MHz": 2.49, "highest_NQR_line_MHz": 1.29}, "O1": {"Vzz_1e21_V_per_m2": 6.36, "asymmetry": 0.07, "isotope": "17O", "quadrupole_coupling_size_MHz": 3.94, "highest_NQR_line_MHz": 1.18}, "O2": {"Vzz_1e21_V_per_m2": 3.49, "asymmetry": 0.95, "isotope": "17O", "quadrupole_coupling_size_MHz": 2.16, "highest_NQR_line_MHz": 0.577}, "O3": {"Vzz_1e21_V_per_m2": -6.13, "asymmetry": 0.84, "isotope": "17O", "quadrupole_coupling_size_MHz": 3.79, "highest_NQR_line_MHz": 1.03}, "O4": {"Vzz_1e21_V_per_m2": -5.21, "asymmetry": 0.53, "isotope": "17O", "quadrupole_coupling_size_MHz": 3.23, "highest_NQR_line_MHz": 0.922}, "O5": {"Vzz_1e21_V_per_m2": 2.87, "asymmetry": 0.78, "isotope": "17O", "quadrupole_coupling_size_MHz": 1.78, "highest_NQR_line_MHz": 0.487}, "O6": {"Vzz_1e21_V_per_m2": 5.81, "asymmetry": 0.02, "isotope": "17O", "quadrupole_coupling_size_MHz": 3.6, "highest_NQR_line_MHz": 1.08}}}, "structure": {"cell": {"a": 5.23, "b": 6.535, "c": 8.81, "beta": 91.09}, "sites": [["Na", "2e", 0.2309, 0.25, 0.0849], ["Na", "4f", 0.2545, 0.5049, 0.7458], ["V", "2e", 0.789, 0.25, 0.6614], ["Si", "2e", 0.2803, 0.25, 0.4266], ["B", "2e", 0.734, 0.25, 0.9343], ["O", "2e", 0.1093, 0.25, 0.5804], ["O", "2e", 0.5441, 0.25, 0.8167], ["O", "2e", 0.5804, 0.25, 0.4804], ["O", "2e", 0.6803, 0.25, 0.0814], ["O", "2e", 0.9731, 0.25, 0.8706], ["O", "4f", 0.2113, 0.0522, 0.323]], "relaxed_in": "r²SCAN+U (U = 1 eV on V)", "starting_structure": "a calculated one from the Materials Project"}, "ground_state": {"method": "r²SCAN+U", "program": "dft", "energy_above_hull_meV_per_atom": 40, "magnetic_order": "antiferromagnetic"}, "notes_on_the_results": {"notes": ["By Löwdin's projections, B's p orbital along the axis of Vzz holds 0.59 electrons, and the two across it 0.65 each on average. These counts move charge from anions to cations, so they compare only between sites with like neighbours, and to about 0.03 electron. In our tests an imbalance of under 0.2 electron followed the gradient poorly.", "Where the asymmetry is near 1, Vzz's sign and axis say little.", "The remaining notes are on the crystal's structure and ground state.", "The electrons with a U may settle in several states, and this is the lowest that a search found in this cell."]}, "run_times": {"this_property": ["r²SCAN+U single point with electric field gradients (52 atoms, 72 k-points, spin-polarised): 82 s on 16 vCPUs (Intel Xeon).", "r²SCAN+U single point (52 atoms, 72 k-points, spin-polarised): 81 s on 16 vCPUs (Intel Xeon).", "Together these used 43 vCPU-minutes."]}}